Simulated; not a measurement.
{"series": "elimination from an adsorbed fragment, as the crystal changes (reaction: AsH₂* + H* → AsH* + H₂(g); face: (001)-2×1; cover of the other sites: H; site: neighbouring atoms of two dimers in one row)", "what_changes": "the crystal", "about": "These values are gathered from the members' own records, and the series may have further members that aren't given here. A pair of members is compared in the methods that have both. The methods disagree on it if two put it in opposite orders, each by more than any stated margin, and it's otherwise too close to tell if one is within that margin. Signs are counted likewise. A percentage is null where the mean size is within the margin. Agreement between methods doesn't show that they're right.", "quantities": [{"quantity": "the reaction energy, in eV", "methods_and_checks": ["Plane-wave PAW DFT on slabs in the DFT code, with no zero-point terms. A learned potential proposed the structures, r²SCAN+rVV10 converged them, and any other method is a single point on those. This sort of step hasn't been checked against measurements. Where 17 of our saddles' energies from the gas were set against experiments, mostly for small molecules on silicon and metals, r²SCAN+rVV10 was off by 0.38 eV on average (70% of their mean size), and too low in 16. On the same structures the error was 0.30 eV (55%) in rev-vdW-DF2, 0.28 eV (51%) in RPBE. RPBE has no dispersion term, so can put a state that dispersion binds, as it does a large adsorbed molecule, far too high. The methods' agreement is therefore also counted without it."], "members": [{"member": "Ge, at neighbouring atoms of two dimers in one row (Ge–AsH₂ and Ge–H)", "r²SCAN+rVV10": 1.03, "HSE06-D3(BJ)": 1.11, "rev-vdW-DF2": 0.72, "RPBE": 0.68, "ωB97M-V": 1.31}, {"member": "Si, at neighbouring atoms of two dimers in one row (Si–AsH₂ and Si–H)", "note": "Its own record lists a doubt.", "r²SCAN+rVV10": 1.25, "HSE06-D3(BJ)": 1.29, "rev-vdW-DF2": 1.07, "RPBE": 0.98}], "agreement": {"margin": 0.03, "all methods but RPBE": {"on_each_member's_sign": {"agree": 2, "disagree": 0}, "on_each_pair's_order": {"agree": 1, "disagree": 0}}, "all methods": {"on_each_member's_sign": {"agree": 2, "disagree": 0}, "on_each_pair's_order": {"agree": 1, "disagree": 0}}, "HSE06-D3(BJ) against r²SCAN+rVV10": {"on_each_member's_sign": {"agree": 2, "disagree": 0}, "on_each_pair's_order": {"agree": 1, "disagree": 0}, "mean_difference": 0.06, "mean_absolute_difference_as_percent_of_the_mean_size": 5.3, "mean_absolute_difference_in_changes_between_members_as_percent_of_their_mean_size": 18.2}, "rev-vdW-DF2 against r²SCAN+rVV10": {"on_each_member's_sign": {"agree": 2, "disagree": 0}, "on_each_pair's_order": {"agree": 1, "disagree": 0}, "mean_difference": -0.245, "mean_absolute_difference_as_percent_of_the_mean_size": 21.5, "mean_absolute_difference_in_changes_between_members_as_percent_of_their_mean_size": 59.1}, "RPBE against r²SCAN+rVV10": {"on_each_member's_sign": {"agree": 2, "disagree": 0}, "on_each_pair's_order": {"agree": 1, "disagree": 0}, "mean_difference": -0.31, "mean_absolute_difference_as_percent_of_the_mean_size": 27.2, "mean_absolute_difference_in_changes_between_members_as_percent_of_their_mean_size": 36.4}}}]}